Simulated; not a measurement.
{"film": "HfSi", "face": "HfSi(210)", "precursor": "HfBr4", "co_reactants": ["SiH2Cl2"], "about": "A calculated cycle of thermal atomic layer deposition (ALD), in growth on one face of the film itself, so it says nothing of nucleation on another material. Its values are calculated, and use a measurement only where they say so. The precursor and the process may never have been tried, and volatility wasn't calculated. * marks an adsorbed species, (g) a gas and (s) a solid. Formulas show which atoms are joined, and no multiple bonds.", "caveat": "In rev-vdW-DF2's tests of this slab with Cl, CO and an adatom, a finer k-mesh than the energies' moved an energy of adsorption by up to 0.004 eV (0.2%), a wider cell (where the site was the same) by 0.009 eV (0.5%), and more held layers by 0.07 eV (4.1%), where the percentages are of those energies' mean size.", "series": ["Thermal ALD on HfSi(210) with SiH2Cl2, in which the metal's precursor changes", "Thermal ALD on HfSi(210) from HfBr4, in which the co-reactant changes", "Thermal ALD from HfBr4 and SiH2Cl2, in which the film or its face changes"], "conditions": "HfBr4 at 10 Pa for 2 s, then SiH2Cl2 at 100 Pa for 10 s, each followed by 5 s in vacuum.", "method": {"slab": "The slab was cut from the crystal at rev-vdW-DF2's lattice (a = 6.878, b = 3.778, c = 5.234 Å), and is 6.0 Å thick, with its lowest 42% of atoms held and Si outermost. In rev-vdW-DF2 it had the lowest surface energy of 39 endings of 9 low-index faces that aren't polar, each in its smallest cell, at chemical potentials midway between those of the film's equilibria with its two neighbouring solids.", "dft": "Plane-wave PAW DFT in our DFT code. Each adsorbed fragment and each step was calculated alone on a slab about 11 to 14 Å wide. Learned potentials proposed poses and paths, and rev-vdW-DF2 gave the structures and the adsorbates' harmonic vibrations. r²SCAN+rVV10, optB88-vdW and RPBE are single points on those. optB88-vdW is close kin to rev-vdW-DF2, so their agreement shows little. RPBE has no dispersion, and can leave a molecule unbound on those structures, which acts as a false barrier to its landing, so its kinetics means little for bulky precursors.", "network": "The steps were listed by rule: the loss of each ligand, the scissions of small fragments, chosen transfers of H and of ligands, and the ways to volatile products. A step outside that list may be faster. A metal complex or silane that any of our cycles doses is taken only in the pose in which it lands, even where a step makes it on the face. Some have a form that is lower by 0.2 to about 2 eV, so such a step can be far too slow.", "rates": "Harmonic transition-state theory, on the adsorbates' own modes less a saddle's lowest, with those under 50 cm⁻¹ raised to that, and ideal gases with their full entropy. There's no tunnelling, and equivalent paths count once. Diffusion and a molecule's landing in its adsorbed state are assumed to have no barrier. An atom joins or leaves a solid, with no barrier, as a bare adatom. On a flat face a lone one usually lies well above the solid, so the last ligand may leave more easily at a real step or island. A metal atom can also do so with one of the face's O, as at a kink, and in a further run with one halogen. Either can give etching, which may or may not be real. Where DFT's layers of a compound film's own elements, or of Al or Zn, gather into islands, atoms also pass straight between those and the solids, which can speed etching as well as growth, though a step's values are a lone adatom's. Other atoms first have to leave theirs.", "simulation": "Our own mean-field rate equations, with 15 sites a nm² and nothing fitted to measurements, ran from the clean face for up to 100 cycles. Residues can go on building up for thousands, so even a growth that isn't marked as still changing may later fall, or stop. By-products never return, one with a metal, Si or B but no C or H leaves no faster than its vapour pressure in that functional allows (where it isn't also a reactant, and the calculated solids and 100 Pa of O2 can make it up; RPBE's is often many powers of ten above the others', and can give false etching), and the face keeps its structure. In a cycle, residues stay on top and block the face, and a solid that their chemical potentials favour is only noted. The precursor was also run by itself, on the steps that all its cycles on this face share, and once more with its metal's carbides, nitrides, oxides and phosphides free to grow and one atomic layer of the film within reach. Any carbon of its own can also become graphite, with no barrier, in a third such run, and in no other. In those three its own O, and its N except on a nitride, are crowded as its other fragments are. No other solid has a surface of its own, so the model can miss the growth of an oxide that ends a real window. The cycles ended sooner only where they repeated exactly, or were very slow to integrate. Any others are marked as still changing if their deposit varied by over 5% plus 0.005 atoms a nm² in the last 30, unless they swing. A swing's mean can depend on the time steps. The metal and each calculated compound of the film's two elements can grow, with no barrier to nucleation or to mixing, though a bare metal atom reaches a compound only through its pure solid, and one atomic layer of the earlier film can react in each cycle, or in the whole of a reactant's run by itself. Many windows rest on that depth. Si or B that nothing takes up stays adsorbed, so its dose limits itself by assumption. Bare foreign adatoms that are under 1e-20 a site name no solid, unless the face also holds islands of them, or bare carbon chains.", "crowding": "A fragment's binding weakens as in DFT's layers of it, or of one with the same two or more atoms other than H, and steeply beyond the densest, which a small cell can make too sharp for a large ligand. Any other, and NH3, is raised by the layer's spreading pressure times its van der Waals footprint, and if it's volatile by at most its binding. Any attraction in DFT's layers is left out, unless single atoms gather into islands. A gas with a calculated vapour pressure counts as volatile above 1e-4 Pa, a sharp switch that can itself start or stop the growth. Only this cycle's own layers lend their curves, so another cycle on this face may crowd the same fragment differently. A molecule that may lie on top of the layer takes almost no room, so one that evaporates slowly can pile up past a layer. A metal complex's saddle is raised as its reactants are, and any other by the mean of its two sides. There are no hydrogen bonds between unlike species, so NH3 and H2O are hindered too much. In 5678 of our rev-vdW-DF2 calculations of a fragment or a saddle in a layer of another, made after this rule was chosen, the mean rise was 0.52 eV, and 0.80 eV by this rule, whose mean error was 0.50 eV (77% of the rises' mean size). 40% of those layers were of O, CO, Cl or F, and 75% on pure metals. A full layer can jam, since a step's products need their whole size in it, which can give a false lack of growth. Growth can be very sensitive to those sizes: making one residue 7% smaller cut one cycle's a hundredfold, and giving fragments that differ only in H their own sizes, in place of one, moved some onsets by over 200 K, in several functionals alike. The model also assumes that H crowds only H, that bare metal atoms crowd only each other, that a co-reactant's own O, N, halogen, Si, B, Al or Zn species crowd only each other (but for O beside a halide or oxide precursor), and that all the rest crowd each other. In DFT's layers those groups do crowd each other. The assumption stands in for a real layer's defects and for reactions on top of it, so the groups' amounts can add up to more than a real face holds. One further run has a single group."}, "checks_against_measurements": ["This model missed our pass mark against published processes (70% of each outcome right, and temperatures within 50 K, better than guessing their median and 75% in order). So did an earlier version, whose cases guided its changes. It ran at its own doses, on flat faces, and is fitted to no case, but wasn't built blind to any. Growth counted, self-limited or not, at any temperature that the paper tried, unless one foreign solid stayed favoured. The figures are rev-vdW-DF2's. Its new cases are too few for a pass. Of 6 processes that grew the metal, it grew it in 3, but all of those are just old cases with one more dose. In 6 that grew an oxide or a nitride, it grew no metal, but nothing else either. For 7 precursors, its temperatures of decomposition were a mean 219 K from the published ones (42% of the absolute temperature; +162 K with its sign), or 120 K (23%; +40 K) if their carbon can become graphite, against 85 K for guessing their median. Many of the published ones are only upper bounds, and one is disputed. On the old cases, which are no test of the changes, it grew the metal in 19 of the 24 that did (RPBE in 4, and rev-vdW-DF2 in 2 if every adsorbate crowds every other), and wrongly in 3 of the 11 that didn't. It was off by 78 K (16%; +58 K) in 18 lowest reported temperatures of growth, against 47 K for guessing, and by 267 K (50%; +255 K) in 8 of decomposition, or 126 K (24%; +37 K) with graphite, against 86 K. Temperatures outside 50 to 650 °C count as those ends, and without graphite 9 of the 15 precursors didn't decompose below 650 °C. Most of the processes that grew the metal burn the ligands of Ru, Rh or Ir, and none confirms the model's growth from a chloride, or of a silicide or an aluminide.", "The model also missed our pass mark on published processes for Co, Cu, Ni, Pt, W and four nitrides, with no silicide or aluminide among them. They were listed beforehand, but the model was then changed after runs on closely related cycles, and a few weren't calculated. In rev-vdW-DF2 it grew the metal in 13 of 15 that did (7 if every adsorbate crowds every other, and 4 in RPBE), though two of those were only a Cu precursor's own decomposition. The count stayed at 13 until more of nitrogen's steps were added, which made it 14, but that came after these results had been seen, so the gain is no test. It grew the metal in just 2 of 12 more that had been set aside as poorer tests. It grew a conducting nitride in 2 of 10 that did, and only from 450 °C. Of 28 that gave an oxide, another nitride or nothing, it wrongly grew the conductor in 11 (4 with that crowding), and nothing in 14. With O₂ or O₃ as the only co-reactant, all 12 processes of Co, Cu, Ni and W really gave oxides, but it gave the metal in 7. It was off by a mean 122 K (23% of the absolute temperature; +89 K with its sign) in 11 lowest reported temperatures of growth, most of all on the nitrides, against 79 K for guessing their median. In 11 temperatures of decomposition, many only bounds and none on Cu or Ni, it was off by 264 K (51%; +264 K), or 135 K (26%; +84 K) with graphite, against 66 K. Those figures count as 650 °C the 2 that didn't grow below that, and the 7 that didn't decompose (1 with graphite).", "Against the tabulated enthalpies of 26 whole reactions of 12 precursors (halides, carbonyls and RuO₄), for each molecule of precursor, the mean absolute error was 1.57 eV (47% of the mean size) in rev-vdW-DF2, 1.59 (47%) in r²SCAN+rVV10, 1.94 (57%) in optB88-vdW and 1.76 (52%) in RPBE. Every one was too far uphill in every method, so the methods' spread doesn't show this error. VASP repeated three of them in all but RPBE, and was a further 0.05 to 0.36 eV uphill (2% to 13% of the error). In rev-vdW-DF2, 93 differences between them of over 0.3 eV (5.1 on average) were 15% off, and 95% had the right sign. So rev-vdW-DF2 missed our pass mark (0.5 eV and 15%). For 3 that burn two precursors' ligands, the mean absolute error was 5.53 eV (8.9% of the mean size) in rev-vdW-DF2, 4.46 (7.1%) in r²SCAN+rVV10, 5.67 (9.1%) in optB88-vdW and 4.88 (7.8%) in RPBE. So rev-vdW-DF2 missed our pass mark (the same).", "Against 15 barriers of small molecules on Ru, Rh, Ir and NiAl, derived from measurements (three are those of functionals that match molecular beams, one of them RPBE), the mean absolute error was 0.41 eV (46% of the mean size) in rev-vdW-DF2, 0.50 (55%) in r²SCAN+rVV10, 0.35 (39%) in optB88-vdW and 0.16 (18%) in RPBE. On average rev-vdW-DF2 put the 7 from the gas 0.56 eV (77%) too low, the 5 splittings on the surface 0.29 eV (31%) too low and the 3 recombinations 0.28 eV (22%) too high. In rev-vdW-DF2, 29 differences between them of over 0.2 eV (0.87 on average) were 58% off, and 86% had the right sign. So rev-vdW-DF2 missed our pass mark (0.2 eV and 25%, with differences under 50% off and 85% right in sign). RPBE met it. Trends between faces are barely tested. No measured case had a halogen, a precursor or a large ligand, or was on Mo or a silicide.", "Against 9 binding energies of H, O and small molecules on Ru, Rh and Ir, derived from measurements, the mean absolute error was 0.33 eV (29% of the mean size) in rev-vdW-DF2, 0.49 (43%) in r²SCAN+rVV10, 0.33 (29%) in optB88-vdW and 0.29 (25%) in RPBE. In rev-vdW-DF2, all of them were too strong. RPBE's error is mostly that of NH₃ and two alkanes, which it binds too weakly or not at all. In rev-vdW-DF2, 7 differences between them of over 0.2 eV (0.61 on average) were 25% off, and 100% had the right sign. So rev-vdW-DF2 missed our pass mark (0.2 eV and 25%, with differences under 50% off and 85% right in sign). Trends between faces are barely tested. No measured case had a halogen, a precursor or a large ligand, or was on Mo or a compound."], "this_network": {"fragments": 48, "steps": {"with a saddle": 60, "with no saddle on their lowest proposed path": 1, "with an estimated top": 2, "dropped, since a fragment of theirs falls apart by itself": 3, "left out for want of a value": 2}, "layers": 8, "left_out": ["SiBr* + H* → HBr* + Si*", "SiCl* + H* → HCl* + Si*"]}, "how_steps_are_given": "Each functional's list is the reaction energy and the barrier (electronic, in eV), and log10 of the rate constant per second at 200, 300 and 400 °C. All are for the bare face, and count from reactants that lie apart, so crowding changes them. A rate is the constant times each reactant's coverage, and a landing's is for one site at its dose's pressure. The bonds and the prefactor are rev-vdW-DF2's, and the prefactor goes with the electronic barrier at 300 °C. The lists of fastest steps rank only scissions, chosen transfers and desorption, and not additions or most other reverse steps, which may be faster.", "cycle": {"simulation": "rev-vdW-DF2's at 650 °C", "outcome": "self-limited growth, off the film's composition", "its last cycle's balance for each Hf atom, to two figures, without traces but with side reactions, which an endless supply of gas can make huge": "1.6 HfBr4(g) + 10 SiH2Cl2(g) → HfSi2(s) + 0.55 HfBr3(g) + 2.2 SiBr2(g) + 6.2 SiCl2(g) + 6.2 H2(g) + 8.5 HCl(g)", "route": "One closed route along that cycle's net flows, for one unit of HfSi2. Others run beside it, so its net reaction needn't be the balance.", "net": {"reaction": "HfBr4(g) + 4 SiH2Cl2(g) → HfSi2(s) + 2 SiBr2(g) + 8 HCl(g)", "electronic energy, and free energy at 200, 300 and 400 °C with each gas at 1 bar, in eV": {"rev-vdW-DF2": [9.31, 6.02, 5.38, 4.73], "r²SCAN+rVV10": [10.5, 7.2, 6.56, 5.92], "optB88-vdW": [10.04, 6.74, 6.1, 5.46], "RPBE": [9.35, 6.06, 5.42, 4.77]}, "agreement": "The functionals agree on the sign at 300 °C, where they differ by up to 1.18 eV, or 20% of its mean size."}, "doses": [{"dose": "HfBr4", "sum": "HfBr4(g) + 3 Si* → HfSi(s) + 2 SiBr2(g)", "steps": [{"step": "HfBr4(g) → HfBr4*", "rev-vdW-DF2": [-2.81, 0.0, 3.6, 3.5, 3.5], "r²SCAN+rVV10": [-2.97, 0.0, 3.6, 3.5, 3.5], "optB88-vdW": [-2.81, 0.0, 3.6, 3.5, 3.5], "RPBE": [-1.13, 0.0, 3.6, 3.5, 3.5]}, {"step": "HfBr4* → HfBr3* + Br*", "rev-vdW-DF2": [-0.04, 0.38, 8.6, 9.3, 9.8], "r²SCAN+rVV10": [-0.04, 0.45, 7.9, 8.7, 9.3], "optB88-vdW": [-0.05, 0.41, 8.3, 9.1, 9.6], "RPBE": [-0.16, 0.53, 7.0, 8.0, 8.7], "bonds_at_the_saddle": "Hf–Br 3.53 Å", "log10_prefactor": 12.7}, {"step": "HfBr3* → HfBr2* + Br*", "rev-vdW-DF2": [0.52, 0.6, 6.0, 7.1, 7.9], "r²SCAN+rVV10": [0.62, 0.71, 4.9, 6.2, 7.1], "optB88-vdW": [0.5, 0.62, 5.8, 6.9, 7.8], "RPBE": [0.38, 0.65, 5.5, 6.7, 7.6], "bonds_at_the_saddle": "Hf–Br 3.74 Å", "log10_prefactor": 12.4}, {"step": "HfBr2* → HfBr* + Br*", "rev-vdW-DF2": [1.03, 1.07, 1.2, 3.2, 4.6], "r²SCAN+rVV10": [1.19, 1.24, -0.5, 1.7, 3.4], "optB88-vdW": [1.0, 1.08, 1.1, 3.1, 4.5], "RPBE": [0.98, 1.18, 0.1, 2.3, 3.8], "bonds_at_the_saddle": "Hf–Br 3.52 Å", "log10_prefactor": 12.6}, {"step": "HfBr* → Hf* + Br*", "rev-vdW-DF2": [0.97, 0.98, 2.0, 3.8, 5.1], "r²SCAN+rVV10": [1.15, 1.15, 0.3, 2.4, 3.9], "optB88-vdW": [0.94, 0.98, 2.0, 3.8, 5.1], "RPBE": [0.96, 1.07, 1.1, 3.1, 4.5], "bonds_at_the_saddle": "Hf–Br 4.04 Å", "log10_prefactor": 12.4}, {"step": "Hf* → Hf(s)", "reaction_energy_eV": {"rev-vdW-DF2": -1.46, "r²SCAN+rVV10": -1.71, "optB88-vdW": -1.49, "RPBE": -1.51}}, {"step": "1/2 Hf(s) + Si* → 1/2 HfSi2(s)", "times": "2", "reaction_energy_eV": {"rev-vdW-DF2": -0.97, "r²SCAN+rVV10": -1.07, "optB88-vdW": -0.96, "RPBE": -0.96}}, {"step": "HfSi2(s) → HfSi(s) + Si*", "reaction_energy_eV": {"rev-vdW-DF2": 0.21, "r²SCAN+rVV10": 0.19, "optB88-vdW": 0.21, "RPBE": 0.19}}, {"step": "Br* + Si* → SiBr*", "times": "2", "rev-vdW-DF2": [0.42, 0.52, 6.9, 7.8, 8.5], "r²SCAN+rVV10": [0.54, 0.66, 5.4, 6.6, 7.5], "optB88-vdW": [0.4, 0.52, 6.8, 7.8, 8.5], "RPBE": [0.5, 0.64, 5.6, 6.7, 7.6], "bonds_at_the_saddle": "Si–Br 2.85 Å", "log10_prefactor": 12.4}, {"step": "SiBr* + Br* → SiBr2*", "times": "2", "rev-vdW-DF2": [0.21, 0.31, 9.4, 10.0, 10.4], "r²SCAN+rVV10": [0.25, 0.4, 8.5, 9.2, 9.8], "optB88-vdW": [0.27, 0.34, 9.1, 9.7, 10.2], "RPBE": [0.34, 0.44, 8.0, 8.8, 9.4], "bonds_at_the_saddle": "Si–Br 3.16 Å", "log10_prefactor": 12.7}, {"step": "SiBr2* → SiBr2(g)", "times": "2", "rev-vdW-DF2": [2.9, 2.9, -13.1, -7.9, -4.3], "r²SCAN+rVV10": [3.08, 3.08, -15.1, -9.5, -5.7], "optB88-vdW": [2.86, 2.86, -12.8, -7.6, -4.1], "RPBE": [1.86, 1.86, -2.0, 1.2, 3.5], "log10_prefactor": 17.5}]}, {"dose": "SiH2Cl2", "sum": "HfSi(s) + 4 SiH2Cl2(g) → HfSi2(s) + 8 HCl(g) + 3 Si*", "steps": [{"step": "SiH2Cl2(g) → SiH2Cl2*", "times": "4", "rev-vdW-DF2": [-1.74, 0.0, 4.9, 4.9, 4.8], "r²SCAN+rVV10": [-1.76, 0.0, 4.9, 4.9, 4.8], "optB88-vdW": [-1.7, 0.0, 4.9, 4.9, 4.8], "RPBE": [-0.65, 0.0, 4.9, 4.9, 4.8]}, {"step": "SiH2Cl2* → SiH2Cl* + Cl*, with no saddle by assumption", "times": "4", "note": "Many starts of SiH2Cl2* fell apart as they relaxed on the learned potential PET-MAD, so the simulation lets it split and rejoin with no saddle, beside any path that has one. DFT didn't test that.", "reaction_energy_eV": {"rev-vdW-DF2": -0.52, "r²SCAN+rVV10": -0.52, "optB88-vdW": -0.59, "RPBE": -0.63}}, {"step": "SiH2Cl* → SiHCl* + H*", "times": "4", "rev-vdW-DF2": [0.04, 0.31, 10.2, 10.8, 11.1], "r²SCAN+rVV10": [0.04, 0.3, 10.4, 10.9, 11.2], "optB88-vdW": [0.07, 0.37, 9.6, 10.2, 10.7], "RPBE": [0.07, 0.32, 10.2, 10.7, 11.1], "bonds_at_the_saddle": "Si–H 2.02 Å", "log10_prefactor": 13.5}, {"step": "SiHCl* → SiH* + Cl*", "times": "4", "rev-vdW-DF2": [-0.16, 0.04, 12.3, 12.3, 12.4], "r²SCAN+rVV10": [-0.12, 0.13, 11.3, 11.5, 11.7], "optB88-vdW": [-0.21, 0.07, 12.0, 12.1, 12.2], "RPBE": [-0.19, 0.16, 11.1, 11.4, 11.5], "bonds_at_the_saddle": "Si–Cl 2.74 Å", "log10_prefactor": 12.7}, {"step": "SiH* → Si* + H*", "times": "4", "rev-vdW-DF2": [-0.11, 0.29, 10.8, 11.2, 11.5], "r²SCAN+rVV10": [-0.16, 0.29, 10.7, 11.1, 11.5], "optB88-vdW": [-0.02, 0.39, 9.7, 10.3, 10.8], "RPBE": [-0.07, 0.35, 10.1, 10.7, 11.1], "bonds_at_the_saddle": "Si–H 1.92 Å", "log10_prefactor": 13.7}, {"step": "HfSi(s) + Si* → HfSi2(s)", "reaction_energy_eV": {"rev-vdW-DF2": -0.21, "r²SCAN+rVV10": -0.19, "optB88-vdW": -0.21, "RPBE": -0.19}}, {"step": "Cl* + H* → HCl(g)", "times": "8", "note": "No minimum was found for HCl*, whose pieces stand for it.", "rev-vdW-DF2": [1.99, 1.99, -5.9, -2.2, 0.3], "r²SCAN+rVV10": [2.1, 2.1, -7.0, -3.1, -0.4], "optB88-vdW": [2.07, 2.07, -6.7, -2.9, -0.2], "RPBE": [1.53, 1.53, -0.9, 1.9, 3.8], "log10_prefactor": 15.3}]}]}, "competing_reactions": {"fastest_steps_of_each_reactant_and_ligand": {"HfBr4*": [{"step": "HfBr4* → HfBr3* + Br*", "values": "as above"}, {"step": "HfBr4* + Si* → HfBr3* + SiBr*", "rev-vdW-DF2": [0.38, 1.0, 2.7], "r²SCAN+rVV10": [0.49, 1.42, -2.7, 0.0, 1.8], "optB88-vdW": [0.35, 1.33, -1.7, 0.8, 2.5], "RPBE": [0.34, 1.34, -1.8, 0.7, 2.4], "bonds_at_the_saddle": "Hf–Br 3.77 Å, Br–Si 2.33 Å", "log10_prefactor": 12.5}, {"step": "HfBr4* + SiH3* → HfBr3* + SiH3Br*", "rev-vdW-DF2": [0.3, -1.8, 0.8, 2.7], "r²SCAN+rVV10": [0.33, 1.44, -2.3, 0.4, 2.3], "optB88-vdW": [0.34, 1.35, 3.0], "RPBE": [0.27, 1.27, -0.5, 1.9, 3.6], "bonds_at_the_saddle": "Hf–Br 5.23 Å, Br–Si 2.42 Å", "log10_prefactor": 13.1}, {"step": "HfBr4* → HfBr4(g)", "rev-vdW-DF2": [2.81, 2.81, -11.3, -6.2, -2.8], "r²SCAN+rVV10": [2.97, 2.97, -13.0, -7.7, -4.0], "optB88-vdW": [2.81, 2.81, -11.3, -6.3, -2.8], "RPBE": [1.13, 1.13, 6.6, 8.5, 9.8], "log10_prefactor": 18.4}], "SiH2Cl2*": [{"step": "SiH2Cl2* → SiH2Cl* + Cl*, with no saddle by assumption", "values": "as above"}, {"step": "SiH2Cl2* → SiHCl2* + H*", "rev-vdW-DF2": [-0.18, 0.2, 11.5, 11.8, 12.0], "r²SCAN+rVV10": [-0.14, 0.21, 11.4, 11.7, 11.9], "optB88-vdW": [-0.2, 0.22, 11.3, 11.6, 11.9], "RPBE": [-0.15, 0.23, 11.2, 11.6, 11.8], "bonds_at_the_saddle": "Si–H 1.95 Å", "log10_prefactor": 13.6}, {"step": "SiH2Cl2* → SiH2Cl* + Cl*", "rev-vdW-DF2": [-0.52, 0.19, 10.7, 11.0, 11.2], "r²SCAN+rVV10": [-0.52, 0.16, 11.0, 11.3, 11.5], "optB88-vdW": [-0.59, 0.23, 10.3, 10.7, 10.9], "RPBE": [-0.63, 0.09, 11.8, 11.9, 12.0], "bonds_at_the_saddle": "Cl–Si 2.64 Å", "log10_prefactor": 12.7}, {"step": "SiH2Cl2* → SiH2Cl2(g)", "rev-vdW-DF2": [1.74, 1.74, -1.2, 1.9, 4.0], "r²SCAN+rVV10": [1.76, 1.76, 1.7, 3.9], "optB88-vdW": [1.7, 1.7, -0.8, 2.2, 4.3], "RPBE": [0.65, 0.65, 10.4, 11.5, 12.2], "log10_prefactor": 17.2}]}, "the_precursor_alone": {"about": "One dose and purge of the precursor on the clean face at 400 °C, in rev-vdW-DF2's simulation.", "left_on_each_nm2": {"Si*": 0.06}, "one_of_its_routes": "HfBr4(g) → HfBr3* + Br*", "steps": [{"step": "HfBr4(g) → HfBr4*", "values": "as above"}, {"step": "HfBr4* → HfBr3* + Br*", "values": "as above"}]}, "by_thermodynamics": {"about": "Each reactant's most favourable overall reaction by itself or with the film, whatever its rate, among the calculated solids and this network's gases, by rev-vdW-DF2's free energy at 300 °C.", "HfBr4": "none", "SiH2Cl2": {"reaction": "2 HfSi(s) + SiH2Cl2(g) → 3/2 HfSi2(s) + 1/2 HfCl4(g) + H2(g)", "electronic energy, and free energy at 200, 300 and 400 °C with each gas at 1 bar, in eV": {"rev-vdW-DF2": [-0.73, -1.0, -1.05, -1.1], "r²SCAN+rVV10": [-0.57, -0.84, -0.89, -0.94], "optB88-vdW": [-0.7, -0.97, -1.02, -1.07], "RPBE": [-0.59, -0.87, -0.92, -0.97]}, "agreement": "The functionals agree on the sign at 300 °C, where they differ by up to 0.16 eV, or 16% of its mean size."}}, "decomposition_in_the_gas": {"method": "Single points in Gaussian bases in our DFT code, on PBE0-D3(BJ) structures, for the single steps that a search with the learned potential OrbMol-v2 found likeliest. Saddles have transition-state theory's rates, and bonds that break without one a ceiling, from rejoining at every collision. The rates are for 10 Pa of the vapour in 100 Pa of N2, and are forward ones alone, so less is lost where the products rejoin. Surfaces, chains and routes of several steps aren't counted, and can be far faster. Against 5 measured rates of silanes' and aluminium alkyls' eliminations at high pressure, the rates were off by a mean factor of 18.1 in ωB97M-V, 19.8 in PBE0-D3(BJ) and 86.0 in r²SCAN-D4. As free-energy barriers, in ωB97M-V, 8 differences between them of over 0.2 eV (0.68 on average) were 29% off, and 100% had the right sign. So ωB97M-V missed our pass mark (tenfold, with differences under 50% off and 85% right in sign). No transition metal's rate was checked, nor the slowing at low pressure. These rates aren't in the simulation.", "HfBr4": {"fastest_at_400_°C": "HfBr4 → HfBr3 + Br", "log10 of a ceiling on the calculated channels' forward rate per second at 200, 300 and 400 °C": {"ωB97M-V": [-29.3, -21.4, -16.1], "PBE0-D3(BJ)": [-30.2, -22.1, -16.7], "r²SCAN-D4": [-30.7, -22.6, -17.0], "ωB97M(2)": [-30.9, -22.7, -17.1], "CCSD(T)": [-30.8, -22.6, -17.1]}}, "SiH2Cl2": {"fastest_at_400_°C": "SiH2Cl2 → SiHCl + HCl", "log10 of the calculated channels' forward rate per second at 200, 300 and 400 °C": {"ωB97M-V": [-18.9, -13.3, -9.4], "PBE0-D3(BJ)": [-17.4, -12.1, -8.4], "r²SCAN-D4": [-18.2, -12.7, -8.9], "ωB97M(2)": [-19.7, -14.0, -10.0], "CCSD(T)": [-19.3, -13.6, -9.7]}}}}, "simulated_growth": {"about": "Simulated every 25 °C. Growth is the metal's atoms a nm² in the last cycle, and counts from 0.15. It's unlimited, as in chemical vapour deposition, if it's over 30 or if a dose of the precursor by itself still deposits over a quarter as much after 200 to 1,900 s of it, on the shared steps, which lack any traps or routes that this cycle's add. That deposit may then still be changing, by tenfold or more. What one reactant deposits otherwise is named at about that share, and etching is a net loss of the metal. Such rates assume an endless supply of gas. Self-limited growth needn't be saturated, since the cycle may clear the residues that stop a reactant by itself. A window is where growth is self-limited, the metal's share of the deposit is within 9 at.% of the film's, the precursor doesn't go on depositing with its residues, and no foreign solid is named. One is named only if it's favoured at the end of every dose (in unlimited growth, of the precursor's), among the elements and the incomplete set of compounds, nearly all binary, that were calculated. The face also has to hold over one atom a nm² of each of its foreign elements, even if only in whole ligands, so a solid may be favoured within a window too. Of several, the one that gains most for each of its atoms is named, though another may be more stable. All four functionals put every checked deposition from a halide, a carbonyl or RuO4 too far uphill, by about half of its enthalpy's mean size, so a lack of growth, or etching, may be false even where they agree.", "rev-vdW-DF2": {"outcomes": {"50 to 625 °C": "no growth of HfSi", "650 °C": "self-limited growth, off the film's composition"}, "°C": [100, 150, 200, 250, 300, 350, 400], "Hf in a cycle": [0, 0, 0, 0, 0, 0, 0], "Si in a cycle": [0, 0, 0, 0, 0, 0, 0], "Hf from the precursor alone": [0, 0, 0, 0, 0, 0, 0], "at_400_°C_where_the_cycles_give_no_growth": {"left_on_each_nm2": {"Si*": 15, "HfBr3*": 1.2, "Br*": 1.2}, "most_limiting_step": "HfBr* → Hf* + Br*, in the dose and purge of SiH2Cl2. Its barrier on the bare face is 0.98 eV. Made ten times faster both ways, it raises the growth a few cycles later from 0.00013 to 0.0013, the most of 9 tried that pile up no residue. Over the last 20 of 200 more cycles the mean growth is 0.00088 with that haste, and 0.00014 without. It makes a bare adatom, which real growth may not need."}}, "r²SCAN+rVV10": {"outcomes": {"50 to 650 °C": "no growth of HfSi"}, "°C": [100, 150, 200, 250, 300, 350, 400], "Hf in a cycle": [0, 0, 0, 0, 0, 0, 0], "Si in a cycle": [0, 0, 0, 0, 0, 0, 0], "Hf from the precursor alone": [0, 0, 0, 0, 0, 0, 0], "at_400_°C_where_the_cycles_give_no_growth": {"left_on_each_nm2": {"Si*": 15, "HfBr4*": 0.088}, "most_limiting_step": "HfBr* → Hf* + Br*, in the dose and purge of SiH2Cl2. Its barrier on the bare face is 1.15 eV. Made ten times faster both ways, it raises the growth a few cycles later from 1.5e-08 to 1.5e-07, the most of 8 tried that pile up no residue. Over the last 20 of 200 more cycles the mean growth is 1.5e-07 with that haste, and 1.5e-08 without. It makes a bare adatom, which real growth may not need."}}, "optB88-vdW": {"outcomes": {"50 to 625 °C": "no growth of HfSi", "650 °C": "self-limited growth, off the film's composition"}, "°C": [100, 150, 200, 250, 300, 350, 400], "Hf in a cycle": [0, 0, 0, 0, 0, 0, 0], "Si in a cycle": [0, 0, 0, 0, 0, 0, 0], "Hf from the precursor alone": [0, 0, 0, 0, 0, 0, 0], "at_400_°C_where_the_cycles_give_no_growth": {"left_on_each_nm2": {"Si*": 15, "HfBr3*": 1.2, "Br*": 1.2}, "most_limiting_step": "HfBr* → Hf* + Br*, in the dose and purge of SiH2Cl2. Its barrier on the bare face is 0.98 eV. Made ten times faster both ways, it raises the growth a few cycles later from 0.00027 to 0.0025, the most of 3 tried that pile up no residue. Over the last 20 of 200 more cycles the mean growth is 0.0018 with that haste, and 0.00029 without. It makes a bare adatom, which real growth may not need."}}, "RPBE": {"outcomes": {"50 to 650 °C": "no growth of HfSi"}, "°C": [100, 150, 200, 250, 300, 350, 400], "Hf in a cycle": [0, 0, 0, 0, 0, 0, 0], "Si in a cycle": [0, 0, 0, 0, 0, 0, 0], "Hf from the precursor alone": [0, 0, 0, 0, 0, 0, 0], "at_400_°C_where_the_cycles_give_no_growth": {"left_on_each_nm2": {"Si*": 15, "Br*": 0.88}, "most_limiting_step": "The face is still slowly filling with Br, of which the doses remove less than they bring."}}, "rev-vdW-DF2, if every adsorbate crowds every other": {"50 to 650 °C": "no growth of HfSi"}, "rev-vdW-DF2, if a metal atom can join or leave the film with one halogen, as at a kink": {"50 to 550 °C": "no growth of HfSi", "575 to 650 °C": "self-limited growth, off the film's composition"}}, "one_simulated_cycle": {"about": "Cycle 8 of rev-vdW-DF2's simulation at 650 °C, on each nm². Only the largest amounts are given.", "doses": [{"dose": "HfBr4", "gases_given_off_less_taken_up": {"SiBr2(g)": 0.39, "HfBr4(g)": -0.27, "HfBr3(g)": 0.097}, "left_after_its_purge": {"Si*": 15, "Br*": 1.6}, "change_in_solids": {"HfSi(s)": 0.56, "HfSi2(s)": -0.47}}, {"dose": "SiH2Cl2", "gases_given_off_less_taken_up": {"SiH2Cl2(g)": -1.8, "HCl(g)": 1.5, "H2(g)": 1.1, "SiCl2(g)": 1.1, "HBr(g)": 0.0076, "SiBr2(g)": 0.0076, "SiHCl3(g)": 0.0059}, "left_after_its_purge": {"Si*": 15, "Br*": 1.6}, "change_in_solids": {"HfSi2(s)": 0.65, "HfSi(s)": -0.56}}]}, "simulated_window_up_to_400_°C": {"rev-vdW-DF2": "none", "r²SCAN+rVV10": "none", "optB88-vdW": "none", "RPBE": "none", "agreement": "No functional has one.", "rev-vdW-DF2, if every adsorbate crowds every other": "none", "rev-vdW-DF2, if the steps whose tops weren't found have no barrier": "none", "rev-vdW-DF2, if a metal atom can join or leave the film with one halogen, as at a kink": "none"}}